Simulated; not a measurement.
{"material": "amorphous SiO₂/largely crystalline HfO₂ with an oxide layer of Dy, at 10.9×10¹⁴ cations/cm²", "family": "thinner and thicker dipole layers between amorphous silica and largely crystalline hafnia", "design": {"dopant": "Dy", "codopant": null, "share": 50, "cations": 12}, "added_cations_1e14_per_cm2": {"Dy": 10.88}, "method": "Learned potentials made this structure. NEP89 quenched the two films, and PET-MAD relaxed them, and then, with every mass set to 25 u, melted the middle of the stack at 5000 K, held it at 3200 K for 4.5 ps, cooled it to 1400 K in 9 ps and then to 100 K, and relaxed it. r²SCAN in our DFT code at 500 eV (PAW, Γ point, dipole correction) then relaxed it for up to 12 steps, towards 0.12 eV/Å. Atoms tagged 0 stayed where the potentials put them, and those tagged 2 moved as one body. The undoped stacks' and crystalline oxides' values were calculated beforehand in our DFT code, with the same PAW files. A threshold shift is the vacuum step of a blank, which is the same stack with a layer of HfO₂, less this stack's. The learned potential is poor for open 4f shells, so it melted Y in place of Dy, and only the DFT relaxation tells the two apart. There Dy is trivalent, with its 4f electrons held in the core, so their levels are left out of the gap. The blank's layer has as many cations as this one. What HSE06 adds to the blank is taken from a blank with eight. No cell was tested for whether bonds still join the silica to the hafnia.", "check_against_measurements": "At this dose the method failed its check. With La, Al and Y, mean shifts from the blank were 0.37 V off, where predicting no shift gives 0.29, though the three came out in the measured order. From the stack with no layer, which wasn't the check's zero, they were 0.20 V off. The measured values were interpolated or scaled from other doses, and the other elements and quantities are unchecked at this one. Measured with Dy alone, in other stacks: about −0.25 V from a 1 nm cap, of which an unknown share reached the interface (Van Elshocht et al., Journal of Vacuum Science and Technology B 27, 209, 2009).", "limits": "There is no silicon channel, gate metal or fixed charge, and the layer was put at the interface by hand. The potentials have no explicit long-range electrostatics. PET-MAD's energies favour large dipoles more than r²SCAN's do, so it probably exaggerates differences between layers. The slab's free faces can set its gap. The melt's height is fixed by an assumed volume for each oxide, which the added thickness mostly repeats.", "note": "This is one small glass. Its step scatters from glass to glass by 0.6 to 1.2 V, depending on the layer, so only the mean of many is a prediction. A state's shares are as our DFT code divides it among the atoms, and another division would give other shares.", "caution": "Some of these results are doubtful; see the notes after them.", "zero_of_the_shifts": "The blank only adds HfO₂ to HfO₂, which should shift nothing, yet its vacuum step lies 0.41 ± 0.05 V from that of the stack with no layer, for an unknown cause. So the zero of these shifts is unsure by about that much, and those from the blank were mostly more negative than the measured ones.", "threshold_shift_of_all_cells_V": {"mean": -0.648, "standard_error": 0.07, "cells": 127, "mean_from_the_stack_with_no_layer": -0.243}, "r2SCAN": {"vacuum_step_hafnia_less_silica_eV": -0.188, "slab_gap_eV": 4.226, "highest_filled_state_shares": {"O": 0.95, "Si": 0.0, "Hf": 0.05, "Dy": 0.0}, "lowest_empty_state_shares": {"O": 0.59, "Si": 0.04, "Hf": 0.05, "Dy": 0.31}, "threshold_shift_V": -0.373, "largest_force_left_eV_per_angstrom": 0.041, "dopants": {"Dy": {"effective_coordination_number": 4.87, "oxygen_bond_angstrom": 2.242, "share_of_its_oxygens_on_Si": 0.51, "share_of_its_oxygens_on_Hf": 0.46}}, "Si_O_Si_bridges": 40, "oxygens_on_one_Si": 16, "O_O_bonds": 0}, "structure_from_the_learned_potentials": {"cell_angstrom": [10.5, 10.5, 31.0], "elements": "O O Si Si Si O O O Si O O Si O O Si O Si O Si Si O O O O O Si O Si O O O O Si O Si Si O O Si O O O O Si O O O O O O Si O O Si O O O O O O Si O Si O Si Si O O O Si Si O O O O O O O Hf O O Hf O Hf O Hf Hf O Hf O Hf Hf O O Hf O O O Hf O O O O O O Hf O O Hf O O Hf O O Hf O Hf O Hf O Hf Hf Hf O Hf O Hf O O O Hf O O O O O O O O O Hf O O Hf O Dy O Dy O O Dy O O Dy Dy O O O O Dy O Dy Dy Dy O O Dy O O Dy O O Dy O", "tags": "111000111001100110111010000111100000001000100111101011110011111010111000221111211121221112211211222122211221112111112111122122111212121122111112111111111111111111111111111111", "positions_angstrom": [[5.492, 10.272, 11.26], [9.008, 3.359, 10.872], [0.96, 6.671, 11.252], [5.177, 0.056, 7.019], [10.236, 8.836, 7.404], [8.065, 0.122, 8.718], [3.747, 4.893, 12.489], [2.091, 10.361, 10.659], [8.13, 2.042, 10.869], [1.141, 4.42, 7.798], [4.697, 5.555, 5.838], [3.564, 3.656, 13.544], [7.768, 3.597, 14.857], [2.021, 5.082, 5.433], [1.091, 3.98, 6.232], [3.031, 9.669, 13.091], [2.864, 9.095, 14.679], [6.965, 6.523, 6.981], [9.038, 10.022, 9.823], [4.813, 4.774, 9.643], [1.157, 6.195, 9.713], [5.476, 10.496, 8.582], [8.108, 6.713, 9.465], [4.266, 1.364, 6.619], [8.49, 2.088, 6.989], [3.159, 6.142, 5.964], [2.283, 10.496, 5.648], [5.448, 0.738, 9.999], [1.031, 5.469, 12.334], [1.517, 2.405, 10.323], [5.084, 6.126, 10.592], [9.384, 10.019, 6.608], [2.674, 8.983, 6.162], [4.204, 9.258, 6.739], [2.622, 1.268, 6.632], [8.585, 3.684, 6.645], [8.774, 4.814, 7.825], [2.877, 6.382, 7.551], [2.438, 1.229, 9.801], [6.706, 0.15, 6.412], [2.934, 7.616, 5.28], [1.292, 8.655, 6.993], [0.428, 9.746, 12.76], [8.154, 0.487, 7.14], [1.854, 2.555, 6.053], [8.234, 8.993, 10.756], [3.228, 4.651, 9.424], [2.243, 10.234, 15.673], [5.342, 3.613, 10.656], [9.471, 7.399, 7.212], [6.002, 3.297, 12.086], [7.084, 4.106, 6.054], [7.643, 7.194, 12.349], [9.264, 2.942, 15.121], [6.788, 1.74, 9.99], [5.222, 6.915, 13.323], [10.009, 3.853, 5.799], [5.543, 4.683, 8.202], [2.073, 7.705, 14.658], [9.949, 7.231, 11.376], [8.397, 7.384, 10.922], [6.372, 4.82, 12.537], [1.803, 9.475, 11.977], [2.164, 1.002, 8.191], [5.047, 5.82, 12.196], [2.068, 5.464, 8.614], [2.374, 2.656, 13.151], [4.026, 1.536, 10.0], [7.231, 2.248, 12.323], [8.352, 6.4, 7.844], [6.032, 5.204, 6.728], [10.206, 9.215, 8.985], [9.351, 3.373, 24.076], [1.845, 10.233, 23.457], [7.623, 8.996, 21.953], [1.903, 3.831, 19.841], [10.019, 6.696, 20.133], [9.854, 3.486, 19.99], [3.288, 8.634, 23.905], [4.862, 3.878, 20.996], [8.646, 1.614, 18.229], [8.926, 8.469, 20.387], [9.929, 8.717, 25.72], [5.887, 3.851, 22.906], [1.876, 1.638, 25.382], [3.056, 1.597, 23.719], [6.015, 7.432, 21.67], [7.63, 4.554, 22.08], [5.385, 2.11, 20.202], [4.105, 3.415, 23.871], [8.662, 1.454, 23.871], [0.707, 0.051, 21.635], [0.092, 8.591, 21.652], [6.786, 4.789, 24.616], [5.941, 10.466, 22.653], [2.093, 10.028, 20.232], [9.742, 7.067, 23.834], [7.188, 7.78, 25.647], [5.913, 6.653, 24.695], [7.485, 6.892, 20.391], [9.856, 10.208, 23.58], [1.48, 3.589, 23.582], [1.956, 8.685, 25.535], [6.834, 2.072, 23.172], [9.372, 6.5, 14.62], [0.602, 6.96, 25.295], [1.699, 6.849, 23.597], [4.585, 1.359, 21.915], [8.647, 5.184, 20.409], [5.736, 4.4, 16.852], [1.868, 5.064, 25.605], [3.435, 8.613, 20.058], [4.31, 8.608, 18.142], [6.505, 0.458, 16.482], [8.615, 1.726, 20.196], [8.605, 5.341, 18.296], [8.695, 5.277, 23.836], [2.227, 6.877, 19.92], [0.872, 3.458, 21.56], [5.004, 5.807, 22.827], [1.05, 6.844, 21.594], [2.999, 5.21, 23.896], [0.488, 3.422, 25.276], [4.548, 1.961, 18.38], [8.358, 8.576, 24.242], [9.871, 1.456, 25.564], [3.455, 5.174, 20.154], [10.156, 5.143, 22.072], [5.153, 9.204, 21.024], [7.355, 10.37, 24.24], [3.955, 3.419, 16.944], [9.892, 5.247, 25.616], [9.63, 10.431, 20.18], [5.372, 8.425, 23.458], [7.392, 6.887, 23.255], [9.421, 8.818, 15.803], [3.917, 6.8, 24.957], [4.283, 0.057, 24.143], [6.878, 0.846, 20.755], [8.64, 8.495, 18.332], [9.108, 7.082, 16.862], [7.13, 3.243, 19.704], [4.892, 6.679, 20.029], [0.663, 10.306, 25.17], [2.944, 8.083, 22.014], [9.189, 8.778, 13.64], [3.616, 5.138, 18.123], [5.481, 9.045, 12.957], [5.003, 2.795, 13.289], [7.137, 6.796, 16.307], [5.358, 6.601, 17.791], [1.964, 7.893, 11.554], [1.917, 2.993, 16.958], [0.567, 4.31, 18.093], [8.507, 10.361, 17.032], [9.218, 0.802, 10.836], [2.361, 5.114, 21.908], [0.419, 6.113, 16.834], [9.672, 3.497, 16.572], [6.724, 1.377, 14.539], [10.498, 3.256, 14.122], [1.07, 5.863, 14.746], [0.503, 3.356, 11.841], [1.815, 1.806, 15.149], [3.241, 4.328, 14.99], [4.069, 1.834, 15.634], [4.426, 10.474, 16.892], [9.78, 1.79, 21.993], [7.264, 9.919, 13.777], [7.627, 3.551, 17.553], [8.944, 1.336, 15.182], [1.906, 1.75, 21.943], [7.334, 5.855, 14.319], [4.467, 9.12, 15.055]]}, "structure_after_r2SCAN": {"cell_angstrom": [10.5, 10.5, 31.0], "elements": "O O Si Si Si O O O Si O O Si O O Si O Si O Si Si O O O O O Si O Si O O O O Si O Si Si O O Si O O O O Si O O O O O O Si O O Si O O O O O O Si O Si O Si Si O O O Si Si O O O O O O O Hf O O Hf O Hf O Hf Hf O Hf O Hf Hf O O Hf O O O Hf O O O O O O Hf O O Hf O O Hf O O Hf O Hf O Hf O Hf Hf Hf O Hf O Hf O O O Hf O O O O O O O O O Hf O O Hf O Dy O Dy O O Dy O O Dy Dy O O O O Dy O Dy Dy Dy O O Dy O O Dy O O Dy O", "tags": "111000111001100110111010000111100000001000100111101011110011111010111000221111211121221112211211222122211221112111112111122122111212121122111112111111111111111111111111111111", "positions_angstrom": [[5.547, 10.467, 11.258], [9.013, 3.465, 10.737], [0.944, 6.734, 11.205], [5.177, 0.056, 7.019], [10.236, 8.836, 7.404], [8.065, 0.122, 8.718], [3.75, 4.98, 12.305], [2.133, 10.43, 10.606], [8.134, 2.149, 10.76], [1.141, 4.42, 7.798], [4.697, 5.555, 5.838], [3.553, 3.783, 13.396], [7.75, 3.748, 14.666], [2.021, 5.082, 5.433], [1.091, 3.98, 6.232], [3.032, 9.736, 12.998], [2.891, 9.249, 14.605], [6.965, 6.523, 6.981], [9.07, 10.08, 9.82], [4.811, 4.837, 9.621], [1.123, 6.202, 9.68], [5.476, 10.496, 8.582], [8.089, 6.772, 9.444], [4.266, 1.364, 6.619], [8.49, 2.088, 6.989], [3.159, 6.142, 5.964], [2.283, 10.496, 5.648], [5.476, 0.849, 9.943], [1.049, 5.557, 12.305], [1.538, 2.48, 10.254], [5.099, 6.228, 10.491], [9.384, 10.019, 6.608], [2.674, 8.983, 6.162], [4.204, 9.258, 6.739], [2.622, 1.268, 6.632], [8.585, 3.684, 6.645], [8.774, 4.814, 7.825], [2.877, 6.382, 7.551], [2.468, 1.299, 9.772], [6.706, 0.15, 6.412], [2.934, 7.616, 5.28], [1.292, 8.655, 6.993], [0.414, 9.803, 12.641], [8.154, 0.487, 7.14], [1.854, 2.555, 6.053], [8.284, 9.067, 10.782], [3.226, 4.681, 9.433], [2.244, 10.41, 15.548], [5.392, 3.684, 10.594], [9.471, 7.399, 7.212], [6.029, 3.43, 12.032], [7.084, 4.106, 6.054], [7.586, 7.295, 12.305], [9.228, 3.075, 14.941], [6.817, 1.842, 9.85], [5.146, 7.024, 13.238], [10.009, 3.853, 5.799], [5.543, 4.683, 8.202], [2.159, 7.828, 14.632], [9.92, 7.246, 11.352], [8.378, 7.446, 10.898], [6.368, 4.959, 12.463], [1.805, 9.535, 11.9], [2.164, 1.002, 8.191], [5.039, 5.94, 12.099], [2.068, 5.464, 8.614], [2.376, 2.768, 13.029], [4.051, 1.64, 9.914], [7.247, 2.364, 12.21], [8.352, 6.4, 7.844], [6.032, 5.204, 6.728], [10.206, 9.215, 8.985], [9.326, 3.698, 23.83], [1.82, 10.558, 23.211], [7.589, 9.321, 21.715], [1.894, 4.142, 19.602], [10.007, 6.998, 19.893], [9.827, 3.784, 19.768], [3.263, 8.959, 23.66], [4.849, 4.203, 20.753], [8.611, 1.9, 18.013], [8.916, 8.773, 20.188], [9.905, 9.042, 25.475], [5.868, 4.176, 22.682], [1.851, 1.963, 25.136], [3.032, 1.922, 23.473], [5.985, 7.751, 21.429], [7.605, 4.867, 21.836], [5.361, 2.433, 19.979], [4.08, 3.74, 23.626], [8.637, 1.779, 23.626], [0.683, 0.371, 21.398], [0.093, 8.905, 21.422], [6.761, 5.114, 24.371], [5.913, 10.783, 22.417], [2.06, 10.347, 19.979], [9.717, 7.392, 23.589], [7.163, 8.105, 25.401], [5.888, 6.978, 24.45], [7.478, 7.198, 20.172], [9.831, 10.533, 23.335], [1.456, 3.914, 23.337], [1.932, 9.01, 25.29], [6.814, 2.399, 22.914], [9.345, 6.67, 14.528], [0.577, 7.285, 25.05], [1.674, 7.174, 23.351], [4.561, 1.703, 21.686], [8.623, 5.496, 20.182], [5.735, 4.656, 16.461], [1.843, 5.389, 25.359], [3.391, 8.923, 19.834], [4.251, 8.886, 17.928], [6.453, 0.672, 16.371], [8.581, 2.036, 19.976], [8.605, 5.589, 18.06], [8.67, 5.602, 23.591], [2.214, 7.183, 19.67], [0.852, 3.772, 21.322], [4.983, 6.135, 22.583], [1.03, 7.148, 21.349], [2.974, 5.535, 23.651], [0.463, 3.747, 25.031], [4.528, 2.272, 18.158], [8.333, 8.901, 23.996], [9.847, 1.782, 25.318], [3.442, 5.488, 19.916], [10.13, 5.459, 21.836], [5.124, 9.526, 20.772], [7.33, 10.695, 23.994], [3.946, 3.71, 16.714], [9.867, 5.572, 25.371], [9.593, 10.739, 19.957], [5.347, 8.75, 23.213], [7.364, 7.215, 23.01], [9.45, 9.055, 15.654], [3.893, 7.125, 24.711], [4.258, 0.382, 23.898], [6.844, 1.156, 20.507], [8.62, 8.755, 18.155], [9.116, 7.334, 16.708], [7.099, 3.556, 19.463], [4.883, 6.99, 19.784], [0.639, 10.632, 24.924], [2.934, 8.392, 21.772], [9.147, 8.89, 13.532], [3.673, 5.421, 17.889], [5.49, 9.143, 12.893], [5.007, 2.928, 13.206], [7.125, 7.088, 16.17], [5.296, 6.952, 17.553], [1.95, 7.961, 11.448], [1.893, 3.307, 16.731], [0.51, 4.549, 17.9], [8.463, 10.588, 16.884], [9.229, 0.905, 10.775], [2.342, 5.434, 21.659], [0.431, 6.369, 16.701], [9.658, 3.722, 16.344], [6.676, 1.506, 14.406], [10.466, 3.271, 13.928], [1.099, 6.02, 14.664], [0.488, 3.469, 11.729], [1.782, 1.986, 15.02], [3.206, 4.549, 14.787], [4.001, 2.06, 15.461], [4.377, 10.768, 16.767], [9.764, 2.109, 21.755], [7.247, 10.036, 13.712], [7.593, 3.819, 17.323], [8.865, 1.488, 15.062], [1.882, 2.072, 21.692], [7.285, 5.977, 14.287], [4.498, 9.336, 14.96]]}, "notes_on_the_results": {"known_limit": "Where our DFT code holds a lanthanide's 4f shell in the core, it uses pslibrary's PAW files with an added f projector. That projector was set by agreement with VASP, so a repeat in VASP isn't wholly independent. "}, "run_times": ["melt and quench of 2 cells with the learned potential PET-MAD, 64 runs (174 atoms): 2,479 to 5,408 s each on 4 vCPUs (AMD EPYC, Intel Xeon).", "r²SCAN relaxation in our DFT code, 127 runs (174 atoms): 151 to 1,354 s each on 16 vCPUs (AMD EPYC, Intel Xeon).", "HSE06 single point in our DFT code, 4 runs (174 atoms): 646 to 1,273 s each on 16 vCPUs (AMD EPYC, Intel Xeon)."]}